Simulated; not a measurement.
{"formula": "Y2RhIrGa2", "space_group": "Pmc2_1", "property": "relaxed structure and formation energy", "method": {"name": "r²SCAN", "program": "dft", "known_error": "On alloys and other crystals with few anions or none in our tests, it missed measured formation enthalpies by 0.05 eV per atom and volumes by 1.5% on average. Its competing phases and elements may have used any of our builds. Put on one zero, their energies agreed within 0.13 meV per atom in nine of ten, but about one magnetic run in fifty ended in another state."}, "notes": ["A learned potential took the relaxation's first steps, and DFT finished it. No distortion of lower symmetry was looked for, except any that an order of spins or orbitals brings, so the crystal may be unstable against one.", "The values with spin–orbit coupling rest on a further run, with no atom moved. All the others leave it out.", "The hull is built from a list of measured and predicted phases of these elements, in the same method. Most of those were relaxed by a learned potential and then loosely by DFT, which in a few left the potential's cell as it was.", "In our tests the cohesive energies of 22 transition metals missed by 0.4 eV per atom on average, and a compound carries its elements' errors in proportion.", "The states at the Fermi level are averaged over about 0.1 eV.", "A label such as Y1 counts that element's sites, in the structure's order.", "The formation energy is relative to hcp Y (ferromagnetic in r²SCAN, unlike the real metal; the moments lower that metal by about 40 meV per Y atom), fcc Rh, fcc Ir and α-Ga.", "Our list of phases has no other structure of this formula, so none was compared."], "structure": {"cell": {"a": 4.467, "b": 7.214, "c": 7.065}, "sites": [["Y", "2a", 0, 0.0561, 0], ["Y", "2b", 0.5, 0.4443, 0.0288], ["Rh", "2a", 0, 0.3154, 0.6745], ["Ir", "2b", 0.5, 0.1832, 0.3503], ["Ga", "2a", 0, 0.3539, 0.3152], ["Ga", "2b", 0.5, 0.1451, 0.71]], "relaxed_in": "r²SCAN", "before_relaxation": {"source": "a guess, made by putting other elements into another crystal's structure, and relaxing or resizing it with learned potentials", "space_group": "Pmc2_1", "cell": {"a": 4.456, "b": 7.305, "c": 6.987}, "sites": [["Y", "2a", 0, 0.053, 0], ["Y", "2b", 0.5, 0.447, 0.0253], ["Rh", "2a", 0, 0.3158, 0.6759], ["Ir", "2b", 0.5, 0.1844, 0.3459], ["Ga", "2a", 0, 0.3536, 0.3133], ["Ga", "2b", 0.5, 0.1443, 0.7102]]}}, "values": {"formation_energy_eV_per_atom": -0.944, "energy_above_hull_meV_per_atom": 0, "cohesive_energy_eV_per_atom": 5.36, "band_gap_eV": 0.0, "states_at_fermi_level_per_eV_per_atom": 0.66, "unenhanced_sommerfeld_coefficient_mJ_per_K2_per_mol_of_atoms": 1.55, "density_g_per_cm3": 8.93, "volume_Å3_per_atom": 18.97, "magnetic_order": "none", "formation_energy_with_spin_orbit_eV_per_atom": -0.94, "band_gap_with_spin_orbit_eV": 0.0, "states_at_fermi_level_with_spin_orbit_per_eV_per_atom": 0.65, "dimensions_of_bonding": 3, "is_polar": true, "nearest_neighbours_Å": {"Rh–Ga": 2.55, "Ir–Ga": 2.56, "Y–Ir": 2.95, "Y–Rh": 2.95}, "neighbours": {"Y1": "2 Rh at 2.95 and 2.96 Å, 4 Ir (2 at 3.01 and 2 at 3.46 Å), 6 Ga at 3.05 to 3.23 Å and 4 Y (2 at 3.59 and 2 at 3.62 Å)", "Y2": "2 Ir at 2.95 and 2.97 Å, 4 Rh (2 at 3.01 and 2 at 3.48 Å), 6 Ga at 3.06 to 3.23 Å and 4 Y (2 at 3.59 and 2 at 3.62 Å)", "Rh": "4 Ga (1 at 2.55, 2 at 2.56 and 1 at 2.58 Å), 6 Y (4 at 2.95 to 3.01 and 2 at 3.48 Å) and 2 Ir at 3.34 Å", "Ir": "4 Ga (3 at 2.56 and 1 at 2.57 Å), 6 Y (4 at 2.95 to 3.01 and 2 at 3.46 Å) and 2 Rh at 3.34 Å", "Ga1": "2 Rh at 2.55 and 2.58 Å, 2 Ir at 2.56 Å and 6 Y at 3.06 to 3.23 Å", "Ga2": "2 Ir at 2.56 and 2.57 Å, 2 Rh at 2.56 Å and 6 Y at 3.05 to 3.23 Å"}, "shortest_distances_of_other_pairs_Å": {"Ga–Ga": 3.88}, "lowest_mixture_of_other_formulas": [{"formula": "YIrGa", "space_group": "Pnma", "share_of_atoms": 0.5, "formation_energy_eV_per_atom": -0.944, "structure_is_from": "the Materials Project"}, {"formula": "YRhGa", "space_group": "Pnma", "share_of_atoms": 0.5, "formation_energy_eV_per_atom": -0.943, "structure_is_from": "the Materials Project"}], "energy_above_that_mixture_meV_per_atom": -1}, "notes_on_the_results": {"notes": ["The relaxed crystal is itself among the listed phases, one built by analogy with a form of Ce₂RhIrGe₂.", "No lower state came from starting with parallel or opposed spins."]}, "run_times": {"relaxation_and_ground_state": ["The learned potential PET-MAD, first guess at the structure, which DFT may not use (12 atoms): 10 s on 4 vCPUs (Intel Xeon).", "r²SCAN single point, 7 runs (12 atoms): from 17 s (144 k-points, light settings) to 36 s (144 k-points, spin-polarised, light settings) on 4 vCPUs (AMD EPYC), summing to 3.1 min.", "r²SCAN single point, 5 runs: from 15 s (12 atoms, 400 k-points) to 28 s (24 atoms, 72 k-points, spin-polarised, light settings) on 16 vCPUs (AMD EPYC), summing to 98 s.", "r²SCAN relaxation (12 atoms, 200 k-points, 6 steps): 20 s on 16 vCPUs (AMD EPYC).", "r²SCAN single point with band energies (12 atoms, 192 k-points, bands at 198 k-points): 24 s on 16 vCPUs (AMD EPYC).", "r²SCAN single point with density of states (12 atoms, 108 k-points, 864-point k-mesh for the density of states): 16 s on 16 vCPUs (AMD EPYC).", "r²SCAN+SOC single point with density of states (12 atoms, 108 k-points, 864-point k-mesh for the density of states): 67 s on 16 vCPUs (AMD EPYC).", "Together these used 73 vCPU-minutes."]}}